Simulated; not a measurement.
{"formula": "NaSrHfSbO6", "space_group": "F-43m", "property": "band gap", "method": {"name": "HSE06, without phonons or spin–orbit coupling, but for the values that name the coupling", "program": "dft", "known_error": "In our tests on crystals other than halides to which it gave 4 to 6 eV, HSE06 missed 14 measured band gaps by 0.4 eV on average, nearly always too narrow, and 28 edges of absorption by as much, either way."}, "notes": ["The change that spin–orbit coupling makes to the gap is from HSE06 made self-consistent with it."], "values": {"band_gap_eV": 5.46, "gap_type": "direct", "valence_top_at": "Γ", "conduction_bottom_at": "Γ", "least_direct_gap_eV": 5.46, "band_gap_with_spin_orbit_eV": 5.46, "least_direct_gap_with_spin_orbit_eV": 5.46}, "structure": {"cell": {"a": 8.035}, "sites": [["Na", "4a", 0, 0, 0], ["Sr", "4b", 0.5, 0.5, 0.5], ["Hf", "4c", 0.25, 0.25, 0.25], ["Sb", "4d", 0.75, 0.75, 0.75], ["O", "24g", 0.5054, 0.25, 0.25]], "relaxed_in": "r²SCAN", "starting_structure": "a calculated one from the Materials Project"}, "ground_state": {"method": "r²SCAN", "program": "dft", "energy_above_hull_meV_per_atom": 9, "band_gap_eV": 4.45, "band_gap_with_spin_orbit_eV": 4.45, "magnetic_order": "none"}, "run_times": {"this_property": ["HSE06 single point, 2 runs (10 atoms): 5 s (3×3×3 k-mesh) and 13 s (4×4×4 k-mesh) on 16 vCPUs (Intel Xeon).", "HSE06+SOC single point (10 atoms, 3×3×3 k-mesh): 24 s on 16 vCPUs (AMD EPYC).", "Together these used 11 vCPU-minutes."]}}